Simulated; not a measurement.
{"step": "SiH2I2* → SiH2I* + I*", "covered_by": "Co*, 24 in the cell, or 20.5 a nm²", "face": "CoSi(100)", "about": "Part of a network of reactions for the thermal atomic layer deposition of CoSi on itself. The slab was cut from the crystal at rev-vdW-DF2's lattice (a = 4.419 Å), and is 7.5 Å thick, with its lowest 50% of atoms held and Co and Si outermost. In rev-vdW-DF2 it had the lowest surface energy, by only 1 to 3%, of 29 endings of 6 low-index faces that aren't polar, each in its smallest cell, at chemical potentials midway between those of the film's equilibria with its two neighbouring solids. In rev-vdW-DF2's tests of this slab with Cl, CO and an adatom, a finer k-mesh than the energies' moved an energy of adsorption by up to 0.008 eV (0.5%), a wider cell (where the site was the same) by 0.005 eV (0.3%), and more held layers by 0.01 eV (0.7%), where the percentages are of those energies' mean size. The clean slab has no moment in rev-vdW-DF2, but r²SCAN+rVV10 has a magnetic state that is 20 meV an atom lower, which isn't used.", "method": "Plane-wave PAW DFT in our DFT code. rev-vdW-DF2 made the structures and vibrations, from starts that learned potentials proposed, and r²SCAN+rVV10, optB88-vdW and RPBE are single points on those structures. optB88-vdW is close kin to rev-vdW-DF2, so their agreement shows little. RPBE has no dispersion, so it binds large fragments too weakly, to the slab and to each other. A star marks what is adsorbed. Energies are electronic, with no zero-point energy unless they say so. PET-MAD ran with D3 dispersion. The slab is Co48Si48, with its lowest 48 atoms held, in a cell of 1.17 nm² by 27.5 Å, with a dipole correction. Its k-mesh is 2×2 shifted for structures and 3×3 for energies, which are extrapolated from a Gaussian smearing of 0.2 eV. Each energy had a search for lower electronic states. rev-vdW-DF2's also tested for a magnet, and the other methods have spin only where it found one. In a bond or a structure the slab's atoms are marked (s) and the layer's (l), and z is from the slab's highest atom under the layer alone. Atoms count as bonded within 1.22 times the sum of their covalent radii plus 0.1 Å, and hollows of different stacking aren't told apart. Wavenumbers are with the slab held still, so by the reduced mass the stretch of a bond to one of its atoms is too low, by up to about half where that atom is much the lighter. The layer is held still too, so the stretch of a heavy atom's bond to one of its light atoms can be several times too low. The layer serves as the surface. Its atoms stay near their places in the lowest arrangement found in which all touch the slab, and none of the slab's moves by over about 1.8 Å. Each energy is taken against that layer alone. Whatever the equation names is added to the whole layer. Whether such a layer would form, or last at a process's temperature, isn't tested here. Each reactant and product is at its lowest found, in a cell of its own with the whole layer. But SiH2I2* was sought by landing the free molecule, so a lower form may lie behind a barrier. A path may pass through such a form, and the values still count from the given one.", "the_layer_alone_in_rev-vdW-DF2": {"copies_by_their_bonds": {"Co to 1 Co and 1 Si": 12, "Co to 2 Co and 3 Si": 6, "Co to 3 Co and 2 Si": 6}, "contacts_of_bonding_length_between_copies": {"Co–Co": 72}}, "search": "The learned potential PET-MAD began 18 scans and 40 guesses with the bonds half made, and refined the lowest. DFT tried 3 of its lowest paths, and a lower one may exist. Moves between sites are taken to be faster than the step.", "known_errors": ["Against 15 barriers of small molecules on Ru, Rh, Ir and NiAl, derived from measurements (three are those of functionals that match molecular beams, one of them RPBE), the mean absolute error was 0.41 eV (46% of the mean size) in rev-vdW-DF2, 0.50 (55%) in r²SCAN+rVV10, 0.35 (39%) in optB88-vdW and 0.16 (18%) in RPBE. On average rev-vdW-DF2 put the 7 from the gas 0.56 eV (77%) too low, the 5 splittings on the surface 0.29 eV (31%) too low and the 3 recombinations 0.28 eV (22%) too high. In rev-vdW-DF2, 29 differences between them of over 0.2 eV (0.87 on average) were 58% off, and 86% had the right sign. So rev-vdW-DF2 missed our pass mark (0.2 eV and 25%, with differences under 50% off and 85% right in sign). RPBE met it. Trends between faces are barely tested. No measured case had a halogen, a precursor or a large ligand, or was on Mo or a silicide.", "That check is of clean faces. Among spectators only two values were checked, water's binding among O on Ru and CO's barrier to burning among O on Rh (with 0.44 of a layer, against the measured 0.5), and the mean absolute error was 0.18 eV (20% of the mean size) in rev-vdW-DF2, 0.33 (37%) in r²SCAN+rVV10, 0.18 (21%) in optB88-vdW and 0.27 (30%) in RPBE. These are too few for a pass.", "A lower arrangement may exist. A fragment that is no step's reactant has seldom had such a start.", "Of 161 random states and tops on covered faces, a search twice as long from another seed found one lower by over 0.1 eV for 29 (18%), by 1.12 eV at most, and only a higher one for 25. It found one for 1 of the 2 that had none.", "In 14 random cases with no spin in the narrower cells, VASP's r²SCAN+rVV10 gave the saddles' heights over their two ends within 0.008 eV of this program's on average (1.0% of their mean size), and 0.04 eV at worst."], "outcome": "The top is a saddle that was converged on DFT's forces, with a negative curvature along its mode. DFT relaxations from its two sides gave the structures before and after it. Those could stop at 0.05 eV/Å, so either may be a shelf and no true minimum.", "top_above_the_reactants_eV": {"covered": {"rev-vdW-DF2": 0.07, "r²SCAN+rVV10": 0.09, "optB88-vdW": 0.1, "RPBE": 0.19, "range": "0.12 eV, 107% of their mean size (0.03 eV without RPBE)"}, "clean": {"rev-vdW-DF2": 0.1, "r²SCAN+rVV10": 0.14, "optB88-vdW": 0.09, "RPBE": 0.12}}, "top_above_the_free_molecule_eV": {"covered": {"rev-vdW-DF2": -1.4, "optB88-vdW": -1.37, "RPBE": 0.08, "signs": "differ, but only by RPBE's"}, "clean": {"rev-vdW-DF2": -2.4, "r²SCAN+rVV10": -2.6, "optB88-vdW": -2.3, "RPBE": -1.1}}, "top_above_the_products_eV": {"covered": {"rev-vdW-DF2": 2.64, "r²SCAN+rVV10": 3.18, "optB88-vdW": 2.46, "RPBE": 2.56, "range": "0.72 eV, 27% of their mean size (0.72 eV without RPBE)"}, "clean": {"rev-vdW-DF2": 0.57, "r²SCAN+rVV10": 0.72, "optB88-vdW": 0.49, "RPBE": 0.61}}, "reaction_energy_eV": {"covered": {"rev-vdW-DF2": -2.57, "r²SCAN+rVV10": -3.08, "optB88-vdW": -2.36, "RPBE": -2.37, "range": "0.72 eV, 28% of their mean size (0.72 eV without RPBE)", "signs": "agree"}, "clean": {"rev-vdW-DF2": -0.47, "r²SCAN+rVV10": -0.58, "optB88-vdW": -0.39, "RPBE": -0.49}}, "rise_of_the_top_from_the_clean_face_eV": {"rev-vdW-DF2": 1.0, "optB88-vdW": 0.93, "RPBE": 1.18, "range": "0.25 eV, 24% of their mean size (0.07 eV without RPBE)", "signs": "agree"}, "rates": {"about": "By transition-state theory, at kT/h over the highest in free energy of the top and the two sides, with no tunnelling, diffusion or count of equivalent paths. Where two fragments meet, a constant is per site, and is to be multiplied by both coverages. The adsorbate's atoms vibrate harmonically on a rigid slab, with imaginary modes and those under 50 cm⁻¹ raised to that, which understates the entropy of what is loosely bound. They leave out the layer's own vibrations and the entropy of its arrangements.", "°C": [200, 300, 400], "forward": {"rev-vdW-DF2_zero_point_change_to_the_top_eV": -0.04, "rev-vdW-DF2_prefactor_over_the_top_at_300_°C_per_s": "3.8e+12", "log10_rate_constant_per_s": {"rev-vdW-DF2": [12.2, 12.3, 12.4], "r²SCAN+rVV10": [12.0, 12.1, 12.2], "optB88-vdW": [11.9, 12.1, 12.2], "RPBE": [11.0, 11.3, 11.5], "range": [1.2, 1.0, 0.9], "range_without_RPBE": [0.3, 0.2, 0.2]}}, "backward": {"rev-vdW-DF2_zero_point_change_to_the_top_eV": 0.0, "rev-vdW-DF2_prefactor_over_the_top_at_300_°C_per_s": "2.0e+13", "log10_rate_constant_per_s": {"rev-vdW-DF2": [-14.9, -9.9, -6.4], "r²SCAN+rVV10": [-20.6, -14.6, -10.4], "optB88-vdW": [-12.9, -8.3, -5.0], "RPBE": [-14.0, -9.2, -5.8], "range": [7.7, 6.3, 5.4], "range_without_RPBE": [7.7, 6.3, 5.4]}}, "from_the_gas": {"about": "Of an ideal gas that is trapped at every collision, and then either leaves or takes this step, on 15 sites a nm².", "collisions_per_site_and_s_at_10_Pa": [4800.0, 4400.0, 4000.0], "log10_chance_per_collision": {"rev-vdW-DF2": [0.0, 0.0, 0.0], "r²SCAN+rVV10": [0.0, 0.0, 0.0], "optB88-vdW": [0.0, 0.0, 0.0], "RPBE": [-5.0, -4.7, -4.5], "range": [5.0, 4.7, 4.5], "range_without_RPBE": [0.0, 0.0, 0.0]}}}, "in_rev-vdW-DF2": {"apart": {"SiH2I2*": "I to 2 Co (×2)", "I*": "I to 5 Co", "SiH2I*": "Si to 5 Co; H to 1 Co (×2); I to 1 Co"}, "along_the_path": {"before": {"eV_against_the_top_on_the_structures_mesh": -0.07, "parting_Si2–I5_Å": 2.56, "bonded": "I to 2 Co (×2)"}, "top": {"eV_against_the_top_on_the_structures_mesh": 0.0, "parting_Si2–I5_Å": 2.68, "bonded": "I to 2 Co (×2)"}, "after": {"eV_against_the_top_on_the_structures_mesh": -3.93, "parting_Si2–I5_Å": 4.22, "bonded": "I to 5 Co; Si to 5 Co; H to 2 Co; I to 3 Co"}}, "at_the_top": {"bonds_to_the_slab_Å": {"I1–Co(l)": [2.61, 2.63], "I5–Co(l)": [2.6, 2.6]}, "own_bonds_Å": {"I1–Si2": 2.57, "Si2–H3": 1.51, "Si2–H4": 1.51, "Si2–I5": 2.68}, "bader_charge_e": -0.01, "bader_charges_e": {"I1": -0.28, "Si2": 1.74, "H3": -0.63, "H4": -0.6, "I5": -0.23}, "work_function_eV": {"the_layer_alone": 5.01, "with_it": 4.25}, "moment_of_the_cell_μB": {"the_layer_alone": 41.32, "with_it": 39.44}, "wavenumbers_cm-1": "122i 25 36 45 47 89 96 153 255 273 484 590 781 1920 2061", "structure_Å": "I1 0.00 0.00 4.40; Si2 0.58 2.46 4.86; H3 0.49 2.60 6.36; H4 -0.53 3.21 4.17; I5 3.11 3.22 4.40; Co(l) -1.17 0.57 2.11; Co(l) 1.22 -0.35 2.12; Co(l) 1.93 3.70 2.13; Co(l) 4.33 2.75 2.16"}}, "notes": ["SiH2I2* is bound differently on the clean face (I to 1 Co; Si to 1 Co and 1 Si; H to 1 Co; I to 1 Co and 1 Si), so the two faces' values are of unlike states.", "SiH2I2* is taken as it lands from the gas, with no full bond from its Si to the slab. A form with one may be much lower, and may be the one in which it lands on another face.", "Past the top further bonds part, to give SiH* + H* + 2 I*, so the path doesn't end at the equation's products.", "The two faces' tops are bound in unlike ways, so their difference includes a change of path."], "doubts": ["Some of these results are doubtful; see the notes after them."], "notes_on_the_results": {"doubts": ["SiH2I2* has a moment, but r²SCAN+rVV10 would make the whole slab a magnet. So that method ran without spin, and its energy includes rev-vdW-DF2's change with spin, of -4.51 eV.", "In rev-vdW-DF2 2 of 5 starts of SiH2I2* didn't stay as they were. The lowest of those became SiH* + H* + 2 I*, 3.88 eV below the given state, which may be short-lived.", "On PET-MAD 107 of 112 starts of SiH2I2* broke up, so it may split as it lands. Its state is only the lowest that stayed whole.", "In rev-vdW-DF2 1 of 4 starts of SiH2I2* on the clean face didn't stay as they were. The lowest of those became SiHI2* + H*, 0.06 eV below the given state, which may be short-lived.", "On PET-MAD 35 of 112 starts of SiH2I2* on the clean face broke up, so it may split as it lands. Its state is only the lowest that stayed whole.", "I* has a moment, but r²SCAN+rVV10 would make the whole slab a magnet. So that method ran without spin, and its energy includes rev-vdW-DF2's change with spin, of -4.76 eV.", "SiH2I* has a moment, but r²SCAN+rVV10 would make the whole slab a magnet. So that method ran without spin, and its energy includes rev-vdW-DF2's change with spin, of -4.38 eV.", "In rev-vdW-DF2 1 of 3 starts of SiH2I* didn't stay as they were. The lowest of those became SiH* + H* + I*, 1.38 eV below the given state, which may be short-lived.", "The top has a moment, but r²SCAN+rVV10 would make the whole slab a magnet. So that method ran without spin, and its energy includes rev-vdW-DF2's change with spin, of -4.41 eV.", "The layer alone has a moment, but r²SCAN+rVV10 would make the whole slab a magnet. So that method ran without spin, and its energy includes rev-vdW-DF2's change with spin, of -4.89 eV."]}, "run_times": ["a search for a fragment's layers with the learned potential PET-MAD (124 atoms): 4,373 s on 16 vCPUs (AMD EPYC).", "anneals by molecular dynamics, and relaxations with a learned potential, and not DFT (120 atoms): 119 s on one shared H100.", "relaxations with a learned potential, and not DFT (120 atoms): 2 s on one shared H100.", "rev-vdW-DF2 relaxation of a slab in our DFT code, 4 runs (120 atoms): 285 to 376 s each on 16 vCPUs (AMD EPYC).", "rev-vdW-DF2 single point on a slab in our DFT code, with a search for lower electronic states, 3 runs (120 to 125 atoms): 247 to 279 s each on 32 vCPUs (AMD EPYC).", "a search for a fragment's poses with the learned potential PET-MAD (125 atoms): 1,541 s on 16 vCPUs (AMD EPYC).", "a search for a step's saddles with the learned potential PET-MAD (125 atoms): 2,193 s on 16 vCPUs (AMD EPYC).", "rev-vdW-DF2 search for a saddle and its ends in our DFT code, with the learned potential PET-MAD choosing the steps (125 atoms): 14,760 s on 16 vCPUs (Intel Xeon).", "r²SCAN+rVV10 single point on a slab in our DFT code, with a search for lower electronic states, 2 runs (120 to 125 atoms): 289 to 318 s each on 16 vCPUs (AMD EPYC).", "rev-vdW-DF2 single point on a slab in our DFT code, with a search for lower electronic states, 3 runs (120 to 125 atoms): 82 to 682 s each on 16 vCPUs (AMD EPYC, Intel Xeon).", "optB88-vdW single point on a slab in our DFT code, with a search for lower electronic states, 2 runs (120 to 125 atoms): 281 to 320 s each on 32 vCPUs (AMD EPYC).", "RPBE single point on a slab in our DFT code, with a search for lower electronic states, 2 runs (120 to 125 atoms): 314 to 1,565 s each on 32 vCPUs (AMD EPYC, Intel Xeon).", "rev-vdW-DF2 force constants of an adsorbate by finite differences in our DFT code (125 atoms): 1,649 s on 16 vCPUs (Intel Xeon)."]}